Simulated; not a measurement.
{"formula": "Ag6ThF12", "space_group": "R-3", "property": "orbital make-up of the electronic states", "method": {"name": "r²SCAN, with Löwdin's projections of the states", "program": "our DFT code", "known_error": "In our tests on 61 crystals, our DFT code and VASP agreed within 0.05 eV on a centre and 1 point on a share nine times in ten, but another choice of orbitals often changes a share by 10 to 60% of itself, and typically moves a centre by 0.1 eV, or by 0.3 for an early metal's d and 0.7 for a metal's p."}, "notes": ["Our DFT code projects the states on free atoms' orbitals, made orthogonal by Löwdin's method, and our own script averages over energy, so counts and shares are approximate.", "A shell's centre is the mean energy of the middle 80% of its filled states, over all its element's atoms, and its marks are the means around their 10% and 90% points. Its count includes its share of the bonds, so a formally empty shell has one too.", "What a shell has below the lowest energy that is counted, as in the 2s bands of N, O and F, is left out, so its count can be short.", "Energies are from the Fermi level, and states are counted down to −12 eV. A shell may have gaps between its marks, so its centre is a mean and needn't be a level. Weight in a distant band can pull a mark far out, and the centre too.", "Densities of states are of both spins, and are converged to about 5%, except beside narrow peaks and in dips. Those at the Fermi level are averaged over about 0.1 eV, so beside a steep edge they take in its tail.", "The rest of the states lies in shells that aren't named, such as most elements' outer s, or in no orbital, as between the atoms. Most metals' empty p shells aren't projected on, so their neighbours' counts and shares take in part of that weight.", "The d shell of Th is wide enough to take in part of the neighbours' states, so its weight in the filled states and at the Fermi level can be too high.", "The f shell of Th is empty in the free atom, so its count is mixed in from other states, and its weight in the filled states and at the Fermi level depends much on the projection.", "These states are calculated without spin–orbit coupling, which would split Th 5f and Th 6d.", "The remaining notes are on the crystal's structure and ground state.", "Without a U, r²SCAN can turn an insulating oxide or halide with moments into a metal.", "r²SCAN can give a metal moments that are too large, or that the real one lacks, and can choose the wrong order."], "caution": "The crystal's structure or ground state is in some doubt; see the notes after the results.", "values": {"filled_shells": {"Ag 4d": {"electrons_per_atom": 9.7, "centre_eV": -1.66, "lower_mark_eV": -4.0, "upper_mark_eV": -0.7}, "Th 6d": {"electrons_per_atom": 1.1, "centre_eV": -5.13, "lower_mark_eV": -5.7, "upper_mark_eV": -3.5}, "Th 5f": {"electrons_per_atom": 0.6, "centre_eV": -4.24, "lower_mark_eV": -5.0, "upper_mark_eV": -2.3}, "F 2p": {"electrons_per_atom": 5.6, "centre_eV": -4.19, "lower_mark_eV": -5.3, "upper_mark_eV": -2.0}}, "states_at_the_fermi_level_per_eV_per_atom": 0.54, "mean_states_per_eV_per_atom_in_ranges_from_the_fermi_level": {"−1.5 to 0 eV": 1.1, "−0.3 to 0 eV": 0.37, "0 to 0.3 eV": 0.37, "0 to 1.5 eV": 0.074}, "shares_at_the_fermi_level_percent": {"Ag 4d": 69, "F 2p": 28, "the rest": 3}, "states_at_the_fermi_level_per_eV_per_atom_of_its_element": {"Ag 4d": 1.17, "Th 6d": 0.025, "Th 5f": 0.019, "F 2p": 0.24}}, "structure": {"cell": {"a": 10.424, "c": 9.749}, "sites": [["Ag", "18f", 0.0256, 0.2434, 0.6363], ["Th", "3a", 0, 0, 0], ["F", "18f", 0.0078, 0.2209, 0.3906], ["F", "18f", 0.0275, 0.1894, 0.8718]], "relaxed_in": "r²SCAN", "starting_structure": "a calculated one from the Alexandria database"}, "ground_state": {"method": "r²SCAN", "program": "our DFT code", "energy_above_hull_meV_per_atom": 80, "magnetic_order": "ferromagnetic", "kind_of_order_is_decided_in_this_method": false}, "notes_on_the_results": {"notes": ["Within 1.5 eV of the Fermi level the density of states, per eV and atom and averaged over about 0.1 eV, is highest (3.01) at the lower end of that range. Within 1.5 eV of the Fermi level it is lowest (0.000) at +1.20 eV.", "The remaining notes are on the crystal's structure and ground state.", "The magnetic order is undecided, since the lowest states are too close to rank with confidence.", "The ground state's Fermi level lies about 0.3 eV below a gap of about 1.7 eV, with 2 holes between them for every 19 atoms."]}, "run_times": {"this_property": ["Our DFT code, r²SCAN single point with density of states (19 atoms, 6×6×6 k-mesh, 10×10×10 k-mesh for the density of states, spin-polarised): 2.9 min on 16 vCPUs (Intel Xeon)."]}}